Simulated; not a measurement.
{"formula": "RbBaMnO4", "space_group": "Pnma", "property": "magnetic ordering temperature, exchange couplings and magnons", "method": {"name": "r²SCAN+U (U = 1.7 eV on Mn) fit to collinear orders' energies, with a classical Monte Carlo", "program": "The DFT code and UppASD 6.0.2", "known_error": "On oxides and fluorides with a U it was mostly too low, and came within a quarter of the measured ordering temperature for 7 of 9 in our first test but only 1 of 11 in a second, where it gave 0.1 to 2 times the measured one, and it was far too high for a ferromagnetic iodide."}, "notes": ["These values belong to the calculated collinear order, which may well not be the real one, and another order would have others.", "The couplings are from the energies of collinear orders, with the relaxed crystal held. 15 runs were made, in cells of up to 56 atoms. The k-meshes have 12 to 24 points.", "The Curie–Weiss temperature is much rougher than an ordering temperature, and can have the wrong sign where couplings compete.", "A coupling's neighbours are the number of such pairs that an atom of its first site has, on average.", "With the same couplings, quantum spins S would have mean-field and Curie–Weiss temperatures (S + 1)/S times as large as these classical ones.", "With a U the couplings and magnons may still be too strong. Classical spins order too low, which can hide that in the temperature.", "The remaining notes are on the crystal's structure and ground state.", "In our tests on oxides, the gap in r²SCAN with a U missed measured ones by 0.5 eV on average, and was about as often too wide as too narrow.", "r²SCAN+U can choose the wrong magnetic order, or give one to a crystal that really has none."], "caution": "The crystal's structure or ground state is in some doubt; see the notes after the results.", "values": {"curie_temperature_K": 3.2, "mean_field_temperature_K": 4.2, "curie_weiss_temperature_K": 4.2, "model_keeps_the_order": true, "magnon_bandwidth_meV": 2.3, "spin_wave_stiffness_meV_Å2": 5.1, "exchange_stiffness_pJ_per_m": 0.03, "mean_spins_with_what_they_induce_μB": {"Mn": 2.0}, "chief_couplings": [{"pair": "Mn–Mn", "distance_Å": 4.99, "neighbours": 2, "J_meV": -0.06}, {"pair": "Mn–Mn", "distance_Å": 5.24, "neighbours": 2, "J_meV": 0.15}, {"pair": "Mn–Mn", "distance_Å": 5.46, "neighbours": 2, "J_meV": -0.01}, {"pair": "Mn–Mn", "distance_Å": 5.88, "neighbours": 2, "J_meV": 0.05}, {"pair": "Mn–Mn", "distance_Å": 5.94, "neighbours": 4, "J_meV": 0.11}, {"pair": "Mn–Mn", "distance_Å": 7.87, "neighbours": 4, "J_meV": 0.1}, {"pair": "Mn–Mn", "distance_Å": 7.91, "neighbours": 2, "J_meV": -0.01}]}, "structure": {"cell": {"a": 7.905, "b": 5.876, "c": 10.315}, "sites": [["Rb", "4c", 0.1547, 0.25, 0.0852], ["Ba", "4c", 0.4939, 0.25, 0.8075], ["Mn", "4c", 0.2303, 0.25, 0.4165], ["O", "4c", 0.0171, 0.25, 0.4204], ["O", "4c", 0.303, 0.25, 0.5714], ["O", "8d", 0.2039, 0.5122, 0.8392]], "relaxed_in": "r²SCAN+U (U = 1.7 eV on Mn)", "starting_structure": "a calculated one from the Materials Project"}, "ground_state": {"method": "r²SCAN+U", "program": "dft", "energy_above_hull_meV_per_atom": 0, "magnetic_order": "ferromagnetic", "kind_of_order_is_decided_in_this_method": false}, "notes_on_the_results": {"notes": ["They are fitted to E = −Σ J e·e over pairs of unit vectors, so a positive J favours parallel spins. There are 7 couplings, out to 7.9 Å, which take in those of longer bonds. The fit misses the energies by 0.00 meV per spin, where those energies span 1.1 meV per spin.", "All of one atom's couplings add up to: Mn +1.08 meV.", "In the model this order is stable against every small turn, so no spiral, canting or other order lies lower.", "The magnons are from linear spin-wave theory without anisotropy. Their stiffness is the geometric mean of three principal values that run from 3.6 to 10.0 meV Å².", "The remaining notes are on the crystal's structure and ground state.", "The magnetic order is undecided, since the lowest states are too close to rank with confidence.", "The gap depends on the order: in r²SCAN+U and on the same k-points, another state, with opposed spins and no net moment, has a gap that is 0.11 eV wider."]}, "run_times": {"this_property": ["r²SCAN+U single point, 3 runs (28 atoms, 24 k-points, spin-polarised): 37 to 51 s each on 4 vCPUs (AMD EPYC), summing to 2.3 min.", "r²SCAN+U single point, 12 runs (spin-polarised): from 15 s (28 atoms, 24 k-points) to 38 s (56 atoms, 16 k-points) on 16 vCPUs (AMD EPYC), summing to 5.3 min.", "UppASD, classical Heisenberg Monte Carlo temperature scan with the model's ground state and spin waves (4 spins and 36 couplings per cell, supercells of some thousands of spins): 15 s on 16 vCPUs (Intel Xeon).", "Together these used 98 vCPU-minutes."]}}